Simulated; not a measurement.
{"material": "amorphous Si₈₂Al₁₀P₈ oxide", "family": "silicate glasses and oxynitrides", "design": {"base": "Si", "second": "Al", "second_percent": 10, "third": "P", "third_percent": 8, "fourth": null, "fourth_percent": 0, "nitrogen": 0}, "nominal_atomic_percent": {"Al": 3.34, "O": 66.56, "P": 2.68, "Si": 27.42}, "method": "The learned potential PET-MAD-S 1.6 cooled 6 melts of about 100 atoms (starting temperature 4100 to 4500 K) at 91 to 99 K/ps, with its pressure corrected to DFT's, to 45% of their starting temperature, and then to 300 K in a few ps. r²SCAN+rVV10 then relaxed each glass's atoms and volume at 0 K. Springs kept the hot anions from pairing. So fast a quench leaves more disorder than a real glass has, and the composition may really crystallise or unmix. VASP then calculated the cells in r²SCAN+rVV10 at one k-point, without spin. A cell counts as relaxed if no force is over 0.15 eV/Å. A learned potential proposes how the ions follow a strain or a field, and directions in which it slides are pinned. That can leave one cell's modulus a fifth too high. The moduli are Voigt's averages, an upper bound. Neighbours are counted within 1.32 times the cation's usual distance to its three nearest anions, and their means are over the cations. The mean bond length averages each kind of bond's median. The formation energy is from the elements' crystals and molecules, whose runs had their own cutoff and k-meshes, with no correction. The electrons' responses are plain r²SCAN's. The spectrum is of independent electrons on a finer mesh, with the empty bands raised by HSE06's shift. Tauc's line is fitted where α is 30,000 to 200,000 per cm, and no gap is given where it ends well below the cells' lowest transitions. The index is at 633 nm, from ε∞ in a finite field, with that spectrum's dispersion.", "check_against_measurements": {"summary": "Against measurements on dense films and bulk glasses of oxides and oxynitrides, this method's mean error, and its root-mean-square error in a change, were: density 1% low and 5% (45 cases); Young's modulus 18% low and 21% (29 cases); index 1% high and 3% (34 cases); dielectric constant κ 3% low and 37% (76 cases); Tauc gap 13% low and 23% (31 cases, and 1 with no value). Over amorphous materials of all sorts, they were 1% high and 2% for 50 bond lengths, and 1% high and 13% for 53 coordination numbers. No formation energy or thermal conductivity was compared.", "properties": {"density": {"bar": "met", "least_change_taken_as_resolved": "12%"}, "Young's modulus": {"bar": "missed, with an error in a change of 21% (23% among films), against a bar of 11% and 64% for predicting no change", "least_change_taken_as_resolved": "26%"}, "refractive index": {"bar": "missed, with an error in a change of 4.1% among films, against a bar of 3.5% and 19% for predicting no change", "least_change_taken_as_resolved": "7%"}, "dielectric constant κ": {"bar": "missed, with an error in a change of 37% (45% among films), against a bar of 15% and 90% for predicting no change", "least_change_taken_as_resolved": "45%"}, "Tauc gap": {"bar": "missed, with an error in a change of 23%, against a bar of 9% and 39% for predicting no change", "least_change_taken_as_resolved": "26%"}, "mean bond length": {"bar": "missed, with an error in a change of 2.7% among films, against a bar of 2% and 22% for predicting no change", "least_change_taken_as_resolved": "4%"}, "mean coordination number": {"bar": "missed, with an error in a change of 13% (15% among films), against a bar of 10% and 69% for predicting no change", "least_change_taken_as_resolved": "17%"}}}, "density_g_per_cm3": {"mean": 2.304, "standard_error": 0.019, "cells": 6}, "youngs_modulus_gpa": {"mean": 70.871, "standard_error": 3.302, "cells": 6}, "refractive_index": {"mean": 1.481, "standard_error": 0.003, "cells": 4}, "static_dielectric_constant": {"mean": 4.056, "standard_error": 0.04, "cells": 4}, "tauc_gap_ev": {"mean": 7.382, "standard_error": 0.082, "cells": 4}, "mean_coordination": {"mean": 3.995, "standard_error": 0.009, "cells": 6}, "mean_bond_length_angstrom": {"mean": 1.625, "standard_error": 0.002, "cells": 6}, "formation_energy_ev_per_atom": {"mean": -2.914, "standard_error": 0.008, "cells": 6}, "reuss_lower_bound_on_youngs_modulus_gpa": 62.858, "neighbours": {"Al": {"O": {"number": 3.9, "median_distance_angstrom": 1.741}}, "O": {"Al": {"number": 0.196, "median_distance_angstrom": 1.741}, "P": {"number": 0.161, "median_distance_angstrom": 1.536}, "Si": {"number": 1.651, "median_distance_angstrom": 1.62}}, "P": {"O": {"number": 4.0, "median_distance_angstrom": 1.536}}, "Si": {"O": {"number": 4.006, "median_distance_angstrom": 1.62}}}, "spectrum": {"note": "Near and below the gap it includes the defect states that so fast a quench leaves.", "photon_energy_ev": [6.4, 6.9, 7.4, 7.9, 8.4, 8.9, 9.4, 9.9, 10.4], "epsilon_2": [0.003, 0.013, 0.035, 0.076, 0.155, 0.301, 0.488, 0.771, 1.063]}, "notes_on_the_results": {"remarks": ["HSE06's highest filled and lowest empty levels at Γ, which may be a defect's, lie 6.07, 5.90, 6.18, 6.55 eV apart in the cells. It puts the six levels on each side of the gap 1.15 eV further apart, on average, than r²SCAN does.", "Tauc's line is fitted to the cells' mean r²SCAN spectrum of independent electrons, raised by that much, where α is 30,000 to 200,000 cm⁻¹. α first reaches 10,000 cm⁻¹ at 7.60 eV and 100,000 cm⁻¹ at 9.15 eV.", "The cells' own indices are 1.488, 1.476, 1.480, 1.481, and those cells' mean density is 2.304 g/cm³."]}, "run_times": ["melt and quench on the learned potential PET-MAD-S 1.6 (with VASP's single points, to correct its pressure), 6 runs (99 to 101 atoms): 7,582 to 8,027 s each on 4 vCPUs (AMD EPYC).", "r²SCAN+rVV10 relaxation in VASP, 6 runs (99 to 101 atoms): 209 to 518 s each on 16 vCPUs (AMD EPYC, Intel Xeon).", "r²SCAN response to a field in VASP, 4 runs (99 to 101 atoms): 1,546 to 1,882 s each on 16 vCPUs (AMD EPYC).", "r²SCAN+rVV10 force constants in VASP, 4 runs (99 to 101 atoms): 527 to 817 s each on 16 vCPUs (AMD EPYC).", "r²SCAN+rVV10 elastic constants in VASP, 6 runs (99 to 101 atoms): 766 to 1,315 s each on 16 vCPUs (AMD EPYC, Intel Xeon).", "HSE06 levels in VASP, 4 runs (99 to 101 atoms): 120 to 221 s each on 16 vCPUs (AMD EPYC, Intel Xeon).", "r²SCAN optical spectrum in VASP, 4 runs (99 to 101 atoms): 408 to 676 s each on 16 vCPUs (AMD EPYC, Intel Xeon).", "r²SCAN response to a field in VASP (again, by damped steps, as the Born charges had missed their sum rule), 2 runs (99 to 101 atoms): 2,178 to 2,382 s each on 16 vCPUs (AMD EPYC)."]}